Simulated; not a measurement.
{"formula": "Sc4P3Se", "space_group": "Cmmm", "property": "electron–phonon coupling and superconductivity", "method": {"name": "Harmonic phonons and their coupling to the electrons by linear response in r²SCAN, without spin–orbit coupling, and then the isotropic Eliashberg equations, with an assumed μ* of 0.13, the conventional value (arXiv:cond-mat/9604124), which we take at the phonons' root mean square energy", "program": "dft", "known_error": "In our tests on 39 superconductors it gave 0.3 to 5.5 times the measured transition temperature, and typically 1.3 times, on 20 its λ was typically 1.5 times the value inferred from experiment, and a few metals that hardly superconduct, or don't, got transitions of up to 12 K."}, "notes": ["The mesh of phonons stands for a supercell 11 Å wide. The electrons' smearing of 0.4 eV, with which the phonons were calculated, can hide a weak charge-density wave. For the sums over the Fermi surface, the phonons and their coupling were interpolated onto a much denser mesh.", "A transition temperature of zero means that none was found down to 0.1 K."], "caution": "Some of these results are doubtful; see the notes after them.", "values": {"electron_phonon_coupling_lambda": 0.18, "lambda_by_the_element_that_moves": {"Sc": 0.09, "P": 0.07, "Se": 0.02}, "three_lowest_branches_share_of_lambda_percent": 10, "most_strongly_coupled_share_of_the_zone_that_gives_half_of_lambda_percent": 37, "superconducting_temperature_K": 0.0, "superconducting_temperature_at_other_mu_star_K": {"0.10": 0, "0.16": 0}, "superconducting_temperature_anisotropic_K": 0.0, "sommerfeld_coefficient_with_phonon_enhancement_mJ_per_K2_per_mol_of_formula_units": 5.0, "states_of_both_spins_at_fermi_level_per_eV_per_atom": 0.23, "plasma_energy_eV": 4.0, "root_mean_square_fermi_speed_1e6_m_per_s": 0.71, "coupling_weighted_logarithmic_mean_phonon_energy_meV": 27, "coupling_weighted_root_mean_square_phonon_energy_meV": 30, "lambda_times_mean_square_phonon_energy_meV2": 160, "phonon_energy_below_which_half_of_lambda_lies_meV": 28, "highest_phonon_energy_meV": 44}, "structure": {"cell": {"a": 7.578, "b": 10.694, "c": 3.778}, "sites": [["Sc", "4g", 0.2624, 0, 0], ["Sc", "4j", 0, 0.2554, 0.5], ["P", "2c", 0.5, 0, 0.5], ["P", "4e", 0.25, 0.25, 0], ["Se", "2d", 0, 0, 0.5]], "relaxed_in": "r²SCAN", "starting_structure": "a calculated one from the Alexandria database"}, "ground_state": {"method": "r²SCAN", "program": "dft", "energy_above_hull_meV_per_atom": 8, "magnetic_order": "none"}, "notes_on_the_results": {"notes": ["With an eighth of the points on the mesh for the Fermi surface, λ comes out 2% higher. The full mesh's density of states is within 3% of the converged one. The phonons' own mesh wasn't refined. At q = (0, 0, 0.5), q = (0, 1, 0.5) and q = (0.5, 0.5, 0.5) in the reciprocal axes of the cell that is given, where a distortion would double the primitive cell, the phonons are merely interpolated, so an instability there could be missed."]}, "run_times": {"this_property": ["r²SCAN single point (8 atoms, 54 k-points): 3 s on 4 vCPUs (AMD EPYC 9R45).", "r²SCAN single point (8 atoms, 600 k-points): 6 s on 16 vCPUs (AMD EPYC).", "r²SCAN relaxation (8 atoms, 250 k-points, 2 steps): 8 s on 4 vCPUs (AMD EPYC 9R45).", "r²SCAN DFPT electron–phonon coupling with its ground state, Boltzmann resistivity and Eliashberg equations (8 atoms, 324 k-points, 12-point q-mesh, 6,144-point fine k- and q-mesh): 56 min on 60 vCPUs (AMD EPYC).", "Together these used 56 vCPU-hours."]}}